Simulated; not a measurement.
{"formula": "C3H5F5N2O2V2", "space_group": "P2_1", "property": "Bader charges", "method": {"name": "r²SCAN+rVV10, with Bader's analysis of the density", "program": "our DFT code", "known_error": "In our tests on over 100 crystals, our DFT code's and VASP's mean charges of an element differed by 0.01 e in the median, and by about 0.3 e at most, in perchlorates, where our DFT code's match a calculation with all the electrons."}, "notes": ["Sites are numbered by element in the order of the structure's list, and are given only where an element's atoms differ by 0.05 e or more.", "A Bader charge is not an oxidation state: in a salt it's usually smaller, and in an alloy it also counts how the atoms share the space.", "Our own script averages the atoms' charges, and gives any maximum of the density on a bond between two like atoms of a non-metal or metalloid to those atoms.", "The remaining notes are on the crystal's structure and ground state.", "Without a U, the gap in r²SCAN+rVV10 of a compound with moments on an open d shell can be several times too narrow.", "r²SCAN+rVV10 can choose the wrong magnetic order, or give one to a crystal that really has none."], "structure": {"cell": {"a": 7.009, "b": 17.201, "c": 7.254, "beta": 117.31}, "sites": [["V", "2a", 0.0669, -0.0039, 0.3483], ["V", "2a", 0.1387, 0.6001, 0.4124], ["V", "2a", 0.3381, 0.0976, 0.0751], ["V", "2a", 0.4139, 0.5, 0.1387], ["C", "2a", 0.1098, 0.8627, 0.8176], ["C", "2a", 0.1703, 0.748, 0.9719], ["C", "2a", 0.1804, 0.8139, 0.7142], ["C", "2a", 0.3109, 0.282, 0.7402], ["C", "2a", 0.3834, 0.2865, 0.4739], ["C", "2a", 0.4342, 0.3567, 0.5708], ["O", "2a", 0.0569, 0.9083, 0.2737], ["O", "2a", 0.1291, 0.6889, 0.3474], ["O", "2a", 0.2512, 0.1826, 0.0798], ["O", "2a", 0.327, 0.4142, 0.1284], ["N", "2a", 0.1049, 0.8203, 0.9758], ["N", "2a", 0.2163, 0.7432, 0.8137], ["N", "2a", 0.3083, 0.2413, 0.583], ["N", "2a", 0.3882, 0.352, 0.7348], ["H", "2a", 0.0646, 0.8428, 0.0842], ["H", "2a", 0.0642, 0.923, 0.7926], ["H", "2a", 0.1831, 0.7021, 0.0776], ["H", "2a", 0.204, 0.8228, 0.5792], ["H", "2a", 0.2682, 0.6937, 0.7736], ["H", "2a", 0.2488, 0.186, 0.5473], ["H", "2a", 0.2604, 0.2614, 0.8513], ["H", "2a", 0.3874, 0.2655, 0.3361], ["H", "2a", 0.4112, 0.3968, 0.8347], ["H", "2a", 0.4945, 0.4093, 0.5365], ["F", "2a", 0.061, 0.1095, 0.4679], ["F", "2a", 0.0807, 0.0561, 0.8442], ["F", "2a", 0.1291, 0.4902, 0.534], ["F", "2a", 0.1543, 0.542, 0.9061], ["F", "2a", 0.2733, 0.0414, 0.2713], ["F", "2a", 0.3427, 0.5549, 0.333], ["F", "2a", 0.3014, 0.9848, 0.6281], ["F", "2a", 0.3725, 0.6137, 0.6962], ["F", "2a", 0.4642, 0.9866, 0.0514], ["F", "2a", 0.4613, 0.1123, 0.8893]], "relaxed_in": "r²SCAN+rVV10", "starting_structure": "a measured one from the Crystallography Open Database"}, "values": {"mean_charges_e": {"V": 2.21, "C": 0.65, "O": -0.83, "N": -1.35, "H": 0.33, "F": -0.74}, "charges_of_unlike_sites_e": {"C1": 0.43, "C2": 1.12, "C3": 0.4, "C4": 1.11, "C5": 0.41, "C6": 0.44, "H1": 0.55, "H2": 0.19, "H3": 0.22, "H4": 0.16, "H5": 0.54, "H6": 0.55, "H7": 0.22, "H8": 0.17, "H9": 0.54, "H10": 0.16}, "mean_basin_volumes_Å3": {"V": 7.2, "C": 9.8, "O": 17.7, "N": 13.6, "H": 4.0, "F": 13.5}}, "ground_state": {"method": "r²SCAN+rVV10", "program": "our DFT code", "energy_above_hull_meV_per_atom": 121, "magnetic_order": "ferrimagnetic"}, "notes_on_the_results": {"notes": ["The remaining notes are on the crystal's structure and ground state.", "Its opposed V moments are equal, as in an antiferromagnet, and it counts as ferrimagnetic only because no symmetry relates their sites."]}, "run_times": {"this_property": ["Our DFT code, r²SCAN+rVV10 single point with Bader charges (76 atoms, 60 k-points, spin-polarised): 3.5 min on 16 vCPUs (AMD EPYC)."]}}